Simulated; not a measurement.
{"formula": "Ba2CrTaS6", "space_group": "Fm-3m", "property": "refractive index and optical absorption", "method": {"name": "r²SCAN by independent particles, moved to HSE06's gap, without excitons, local fields, phonons or spin–orbit coupling", "program": "dft", "known_error": "We have no test on magnets, and in our tests on 54 other crystals with direct gaps over 1.2 eV, it missed the refractive index measured below the gap by 3% on average."}, "notes": ["In a magnet one shift for all transitions is crude, and those within an ion's own shell, which colour many such crystals, are missing. Its magnetic order, with its orbitals, has less symmetry than the given structure, and so adds to any difference between polarisations. Domains, or warmth, would average that part out.", "Spin–orbit coupling, which is left out, narrows the band gap by an estimated 0.13 eV, and may move the onsets by as much.", "HSE06 can open a false gap in a magnetic chalcogenide, pnictide or intermetallic compound of V, Cr, Fe, Co or Ni that is really a metal, or make a real gap far too wide: in one of our tests three times the measured one.", "The onsets share the error of HSE06's gap. In our tests on 44 magnetic insulators of 3d metals, HSE06 missed the measured gap, mostly an edge of absorption, by 0.7 eV on average, and was usually too wide.", "The remaining notes are on the crystal's structure and ground state.", "With spin–orbit coupling a gap in r²SCAN is usually too narrow, so it needn't be nearer the real one than the gap without.", "r²SCAN can choose the wrong magnetic order, or give one to a crystal that really has none."], "caution": "Some of these results are doubtful; see the notes after them.", "structure": {"cell": {"a": 9.645}, "sites": [["Ba", "8c", 0.25, 0.25, 0.25], ["Cr", "4a", 0, 0, 0], ["Ta", "4b", 0.5, 0.5, 0.5], ["S", "24e", 0.2486, 0, 0]], "relaxed_in": "r²SCAN", "starting_structure": "a calculated one from the Open Quantum Materials Database"}, "values": {"refractive_index_at_long_wavelengths": 3.22, "electronic_permittivity": 10.3, "refractive_index_at_589_nm": 4.05, "abbe_number": null, "onset_of_direct_absorption_at_1_per_μm_eV": 1.67, "onset_above_band_gap_eV": 0.41, "onset_of_direct_absorption_at_10_per_μm_eV": 1.85, "direct_absorption_at_589_nm_per_μm": 20, "efficiency_of_an_ideal_solar_cell_0.5_μm_thick_by_direct_absorption_percent": 23.6}, "ground_state": {"method": "r²SCAN", "program": "dft", "energy_above_hull_meV_per_atom": 85, "magnetic_order": "antiferromagnetic"}, "notes_on_the_results": {"notes": ["Every transition is moved up by 0.50 eV, which makes the least direct gap 1.26 eV, as in HSE06. That is also its band gap.", "The transition across r²SCAN's least direct gap is forbidden or nearly so: its Kane energy 2|p|²/m is under 0.01 eV. The first transition at that point whose mean Kane energy is 1 eV or more lies 0.46 eV higher.", "Direct absorption that is under 1 per μm, but can still matter in a thick piece, begins at the least direct gap of 1.26 eV.", "The polarisations' onsets lie close together: their spread, from where one reaches 1 per μm to where all do, is 0.02 eV.", "Up to 8 eV, the mean ε₂, smoothed by 0.1 eV, has peaks of 15 at 2.6 eV, 7.0 at 5.3 eV and 6.9 at 6.6 eV.", "Light of 589 nm lies above the direct gap, so the index there is the real part of a complex one, which we haven't tested and which can change fast with the wavelength. The mean index doesn't rise from 656 nm to 486, where it is 4.25 and 3.91, so it has no Abbe number.", "Sunlight (AM1.5G) offers 37.1 mA/cm² above the band gap of 1.26 eV, of which a film 500 nm thick on a mirror, with no reflection at its front, absorbs 26.8. With only the radiative loss of a perfect absorber with that gap, a film's efficiency would be 23.6%.", "The order of its spins splits polarisations that the given structure makes alike, so the spread of the onsets is unsure, and the birefringence may owe something to that order.", "The remaining notes are on the crystal's structure and ground state.", "Without a U, the gap in r²SCAN of a compound with moments on an open d shell can be several times too narrow."]}, "run_times": {"this_property": ["HSE06 single point with band energies (20 atoms, 25 k-points, bands at 3 k-points, spin-polarised): 2.0 min on 16 vCPUs (Intel Xeon).", "r²SCAN single point with independent-particle optics (20 atoms, 108 k-points, 207 bands, k·p interpolation between the k-points, spin-polarised): 95 s on 16 vCPUs (Intel Xeon).", "r²SCAN single point with independent-particle optics (20 atoms, 108 k-points, 1 k-point for the optics, 69 empty bands, spin-polarised): 24 s on 16 vCPUs (Intel Xeon).", "Together these used 64 vCPU-minutes."]}}